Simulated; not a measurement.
{"formula": "Ba2Ir3PtSb4", "space_group": "P-4m2", "property": "orbital make-up of the electronic states", "method": {"name": "r²SCAN, with Löwdin's projections of the states", "program": "our DFT code", "known_error": "In our tests on 61 crystals, our DFT code and VASP agreed within 0.05 eV on a centre and 1 point on a share nine times in ten, but another choice of orbitals often changes a share by 10 to 60% of itself, and typically moves a centre by 0.1 eV, or by 0.3 for an early metal's d and 0.7 for a metal's p."}, "notes": ["Our DFT code projects the states on free atoms' orbitals, made orthogonal by Löwdin's method, and our own script averages over energy, so counts and shares are approximate.", "A shell's centre is the mean energy of the middle 80% of its filled states, over all its element's atoms, and its marks are the means around their 10% and 90% points. Its count includes its share of the bonds, so a formally empty shell has one too.", "Energies are from the Fermi level, and states are counted down to −12 eV, or −17 for Ba 5p, Sb 5s and Sb 5p. A shell may have gaps between its marks, so its centre is a mean and needn't be a level. Weight in a distant band can pull a mark far out, and the centre too.", "Densities of states are of both spins, and are converged to about 5%, except beside narrow peaks and in dips. Those at the Fermi level are averaged over about 0.1 eV, so beside a steep edge they take in its tail.", "The rest of the states lies in shells that aren't named, such as most elements' outer s, or in no orbital, as between the atoms. Most metals' empty p shells aren't projected on, so their neighbours' counts and shares take in part of that weight.", "The empty d shell of Ba is projected on for the shares, and not for the counts.", "The d shell of Ba is wide enough to take in part of the neighbours' states, so its weight at the Fermi level can be too high."], "values": {"filled_shells": {"Ba 5p": {"electrons_per_atom": 6.0, "centre_eV": -13.26, "lower_mark_eV": -13.5, "upper_mark_eV": -11.8}, "Ir 5d": {"electrons_per_atom": 8.3, "centre_eV": -2.48, "lower_mark_eV": -4.6, "upper_mark_eV": -0.8}, "Pt 5d": {"electrons_per_atom": 9.2, "centre_eV": -3.37, "lower_mark_eV": -5.0, "upper_mark_eV": -1.7}, "Sb 5s": {"electrons_per_atom": 1.7, "centre_eV": -10.0, "lower_mark_eV": -11.6, "upper_mark_eV": -4.9}, "Sb 5p": {"electrons_per_atom": 3.5, "centre_eV": -3.82, "lower_mark_eV": -6.4, "upper_mark_eV": -0.7}}, "states_at_the_fermi_level_per_eV_per_atom": 0.51, "mean_states_per_eV_per_atom_in_ranges_from_the_fermi_level": {"−1.5 to 0 eV": 0.65, "−0.3 to 0 eV": 0.58, "0 to 0.3 eV": 0.46, "0 to 1.5 eV": 0.41}, "shares_at_the_fermi_level_percent": {"Ir 5d": 35, "Sb 5p": 30, "Ba 5d": 16, "Pt 5d": 8, "Sb 5s": 2, "the rest": 8}, "states_at_the_fermi_level_per_eV_per_atom_of_its_element": {"Ba 5d": 0.41, "Ir 5d": 0.6, "Pt 5d": 0.41, "Sb 5s": 0.031, "Sb 5p": 0.38}}, "structure": {"cell": {"a": 4.746, "c": 10.415}, "sites": [["Ba", "2g", 0, 0.5, 0.2502], ["Ir", "1a", 0, 0, 0], ["Ir", "2g", 0, 0.5, 0.6168], ["Pt", "1b", 0.5, 0.5, 0], ["Sb", "1c", 0.5, 0.5, 0.5], ["Sb", "1d", 0, 0, 0.5], ["Sb", "2g", 0, 0.5, 0.8741]], "relaxed_in": "r²SCAN", "starting_structure": "a calculated one from the Alexandria database"}, "ground_state": {"method": "r²SCAN", "program": "our DFT code", "energy_above_hull_meV_per_atom": 58, "magnetic_order": "none"}, "notes_on_the_results": {"notes": ["Within 1.5 eV of the Fermi level the density of states, per eV and atom and averaged over about 0.1 eV, is highest (0.85) at −0.45 eV. Within 1.5 eV of the Fermi level it is lowest (0.25) at the upper end of that range.", "These states are calculated without spin–orbit coupling, which would split Ba 5p, Ir 5d, Pt 5d and Sb 5p."]}, "run_times": {"this_property": ["Our DFT code, r²SCAN single point with density of states, 2 runs (10 atoms, 256 k-points, 1,372-point k-mesh for the density of states): 67 to 86 s each on 16 vCPUs (Intel Xeon).", "Of these, the runs added for the analysis of the shells (methods run: r²SCAN) used 18 vCPU-minutes.", "Of these, the runs added for the analysis of the Fermi level (methods run: r²SCAN) used 23 vCPU-minutes.", "A calculation may also rest on runs that weren't added for it."]}}